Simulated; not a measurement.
{"formula": "MgHfN2", "space_group": "I4_1/amd", "property": "point defect", "of": {"defect": "Ce on Mg's site"}, "method": {"name": "HSE06 supercell at one k-point, with the atoms held where r²SCAN left them after a search in PBEsol, and corrected for its size", "program": "VASP 6.6.1, with our DFT code for the band gap and the permittivities, and pydefect 0.10.1 for the correction", "known_error": "Levels of a 4f shell weren't checked against measurement, but in r²SCAN Eu's lay 1.1 and 2.9 eV nearer the valence band, in two crystals, than an empirical model of spectra puts them."}, "notes": ["Charges from +2 to −2 were calculated, in a supercell of 80 atoms whose images lie 9.9 Å apart. There, at one mean-value k-point, away from Γ, VASP relaxed 17 defect structures with PBEsol, and then, with r²SCAN, the best at each charge that the defect held. A relaxation stops, often at its first step in the second functional, once it is predicted to gain under 4 meV more in the first or 8 meV in the second, and that gain is counted. One that runs out of steps may have up to 50 meV left. The size correction (after Kumagai and Oba) uses a static permittivity of 38 to 46 by axis.", "Where Ce has a partly filled d or f shell, its levels are less sure, since its structures and spins are r²SCAN's, and a hybrid too can misplace such a shell. Spin–orbit coupling is left out, though it is strong in the f shell of Ce.", "Only the nearest neighbours are listed, so longer bonds may be left out.", "A shallow level's depth isn't the hybrid's own, since the model takes its mass and permittivity from the study in r²SCAN.", "The remaining notes are on the crystal's structure and ground state.", "The gap in r²SCAN is typically 20 to 30% too narrow, by our tests."], "values": {"host_band_gap_eV": 1.78, "stable_charges": [2, 1, 0], "transition_levels": [{"charges": "+2/+1", "above_valence_band_eV": 1.78, "below_conduction_band_eV": 0.0, "kind": "shallow donor"}, {"charges": "+1/0", "above_valence_band_eV": 1.78, "below_conduction_band_eV": 0.0, "kind": "shallow donor"}]}, "structure": {"origin_choice": 2, "cell": {"a": 4.418, "c": 9.142}, "sites": [["Mg", "4a", 0, 0.75, 0.125], ["Hf", "4b", 0, 0.25, 0.375], ["N", "8e", 0, 0.25, 0.1353]], "relaxed_in": "r²SCAN", "starting_structure": "a calculated one from the Open Quantum Materials Database"}, "ground_state": {"method": "r²SCAN", "program": "our DFT code", "energy_above_hull_meV_per_atom": 0, "magnetic_order": "none"}, "notes_on_the_results": {"notes": ["VASP then ran HSE06 on two of the defect's structures and on the perfect cell, with the atoms held. Those are the states that were stable in r²SCAN or might become so, and the hybrid hasn't tested any other charge. The valence-band top is the perfect cell's highest level, moved by r²SCAN's step from its k-point to the true top, and the gap of 1.8 eV is HSE06's by our DFT code. These values leave out spin–orbit coupling, which narrows the ground state's gap by 0.06 eV.", "As the Fermi level rises through the gap, the defect's charge goes from +2 to +1, then 0. (+2/+1) is shallow: no deeper state of its electron was found, and a hydrogen-like model with a calculated band mass of 0.28 free-electron masses binds it by under 0.01 eV. (+1/0) is shallow: no deeper state of its electron was found, and a hydrogen-like model with a calculated band mass of 0.28 free-electron masses binds it by under 0.01 eV. No negative state was found to be stable in the gap.", "Counting from the valence-band top, the study from r²SCAN's energies, in the same gap, has (+2/+1) shallow, under 0.01 eV from the conduction-band bottom by a hydrogen-like model; (+1/0) shallow, under 0.01 eV from the conduction-band bottom by a hydrogen-like model.", "At a charge of +2, it has 6 N at 2.28 to 2.39 Å, where Mg had 6 N at 2.21 to 2.38 Å."]}, "run_times": {"this_property": ["Our DFT code, r²SCAN single point (8 atoms, 5×5×5 k-mesh): 7 s on 4 vCPUs (AMD EPYC).", "Our DFT code, HSE06 single point (8 atoms, 6×6×6 k-mesh): 21 s on 16 vCPUs (AMD EPYC).", "Our DFT code, r²SCAN single point with band energies (8 atoms, 245 k-points, bands at 4 k-points): 7 s on 4 vCPUs (AMD EPYC).", "Our DFT code, r²SCAN DFPT Γ-point phonons, permittivity and Born charges with their ground state (8 atoms, 245 k-points, further k-points of its own for the field's response): 14 s on 16 vCPUs (AMD EPYC).", "pydefect, finite-size charge corrections, 17 runs: 2 to 4 s each on 4 vCPUs, summing to 44 s.", "Its runs, timed or not, include those on the perfect crystal, and the semilocal search for the defect's structures."]}}